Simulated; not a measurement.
{"material": "Pm-3m YB₆(111) on Fm-3m ScSb(100)", "family": "joints between two conductors", "design": {"substrate": "ScSb", "film": "YB6", "fit": 1}, "method": "One abrupt interface between two stoichiometric slabs in vacuum, at 0 K, with the film strained to the substrate. Indices are on the axes of each space group's standard setting. Each crystal was relaxed beforehand in r²SCAN+rVV10 in VASP. The learned potential PET-MAD ranked its faces and endings, and with D3 chose the arrangement, and but for magnetic metals and some other magnets set the film's thinning and inner displacements and each slab's far face, which DFT holds as they are. r²SCAN+rVV10 in our DFT code (PAW, 480 eV, dipole correction) relaxed up to 6 Å on each side of the interface, and the same atoms of each slab alone, for up to three pairs of endings. The values are those of the pair with the highest work of separation less the cost of its two cuts, which is the potential's less what the bare slabs gain in DFT.", "check_against_measurements": {"summary": "The works were compared with published values for 30 pairs. The 6 pairs of solid elements, whose values rest on estimated surface energies, were 0.27 J/m² off (root mean square), but the 24 of a metal on a carbide, nitride or boride, mostly measured as liquid drops and then raised by 28% (the median by which the solid metals' calculated surface energies exceed their liquids' measured surface tensions), were 1.3 J/m² too high on average, and their differences hardly beat predicting none (1.15 against 1.26 J/m²). The work functions of 41 faces, nearly all of elements, were 0.31 eV off, and 0.11 eV too low on average. Works between other compounds, and the distance, are unchecked. About a fifth of the library was added after this comparison: most of its magnets, ordered alloys and semimetals, every crystal of over 24 atoms, and those with Pr, Nd or a noble gas.", "properties": {"work of separation": {"bar": "missed, with an error in a change of 1.18 J/m², against a bar of 0.45 and 1.44 for predicting no change", "least_change_taken_as_resolved": "1.45 J/m²"}, "contact potential": {"bar": "missed, with an error in a change of 0.41 eV, against a bar of 0.30 and 0.82 for predicting no change", "least_change_taken_as_resolved": "0.45 eV"}}}, "warnings": ["Nothing tests how far the two crystals would react in time, or whether this interface could be grown. Other faces, endings or oxygen contents can give very different values."], "substrate": {"formula": "ScSb", "space_group": "Fm-3m", "lattice_lengths_A": [5.872, 5.872, 5.872], "face": "(100)", "cells_in_the_ending": 1, "outer_planes_before_relaxing": "ScSb, ScSb at 2.9 Å", "on_the_relaxed_bare_face": "each element's outermost atom lies at a depth of 0.0 Å for Sb and 0.3 Å for Sc", "bare_work_function_eV": 4.27}, "film": {"formula": "YB6", "space_group": "Pm-3m", "lattice_lengths_A": [4.086, 4.086, 4.086], "face": "(111)", "cells_in_the_ending": 1, "outer_planes_before_relaxing": "B₃, Y at 0.5 Å, B₃ at 0.9 Å, B₃ at 2.4 Å", "on_the_relaxed_bare_face": "each element's outermost atom lies at a depth of 0.0 Å for B and 0.6 Å for Y", "note": "The lattice lengths are the unstrained crystal's, and the bare levels the strained film's.", "bare_work_function_eV": 4.28}, "fit": "3 cells of YB₆(111) on 5 of ScSb(100), with [10-1] along [001], in 86.2 Å² and 145 atoms; the film is strained by +1.6% and −2.2% in the plane and +0.4% along its normal", "values": {"work_of_separation_J_per_m2": 1.04, "shortest_distance_across_A": 2.36, "contact_potential_eV": 0.0}, "standard_errors": {}, "definitions": {"work_of_separation_J_per_m2": "The energy to part the interface into two relaxed slabs, with the film still strained.", "shortest_distance_across_A": "The shortest distance between an atom of the substrate and one of the film.", "contact_potential_eV": "The film's work function less the substrate's, on the bare faces that join."}, "search": ["the learned potential PET-MAD, with D3's dispersion, relaxed 32 placings, and has a work of separation of 1.21 J/m² for this one", "ScSb ends, before relaxing and in one cell of its face, in ScSb, ScSb at 2.9 Å", "YB₆ ends, before relaxing and in one cell of its face, in B₃, Y at 0.5 Å, B₃ at 0.9 Å, B₃ at 2.4 Å"], "other_endings": [], "bonding": "shortest distance across 2.36 Å (B–Sb, the film's atom first); contacts within 1.17 times their covalent radii and 0.7 Å of both atoms' shortest: B–Sb 4.6 per nm² at 2.36–2.49 Å, B–Sc 16.2 per nm² at 2.37–2.93 Å, Y–Sb 2.3 per nm² at 3.04–3.34 Å, Y–Sc 1.2 per nm² at 3.34 Å", "structure": {"cell_A": [[4.152, 4.152, 0.0], [-12.456, 8.304, 0.0], [0.0, 0.0, 34.56]], "symbols": "Sc Sb Sc Sb Sc Sb Sc Sb Sc Sb Sc Sb Sc Sb Sc Sb Sc Sb Sc Sb Sc Sb Sc Sb Sc Sb Sc Sb Sc Sb Sc Sb Sc Sb Sc Sb Sc Sb Sc Sb B B B Y B B B B B B Y B B B B B B Y B B B B B B Y B B B B B B Y B B B B B B Y B B B B B B Y B B B B B B Y B B B B B B Y B B B B B B Y B B B B B B Y B B B B B B Y B B B B B B Y B B B B B B Y B B B B B B Y B B B", "substrate_atoms": 40, "positions_from_the_learned_potential_A": [[-6.23, 10.39, 6.93], [-8.3, 8.31, 6.63], [-8.3, 8.31, 9.67], [-6.23, 10.38, 9.76], [-6.17, 10.42, 12.65], [-8.28, 8.36, 12.63], [-8.44, 8.19, 15.56], [-6.3, 10.23, 15.64], [-2.08, 6.24, 6.93], [-4.15, 4.16, 6.63], [-4.15, 4.15, 9.67], [-2.08, 6.23, 9.76], [-2.01, 6.22, 12.64], [-4.11, 4.19, 12.65], [-3.77, 4.58, 15.5], [-1.63, 6.61, 15.7], [-6.23, 6.24, 6.93], [-4.15, 8.31, 6.63], [-4.15, 8.31, 9.67], [-6.23, 6.23, 9.76], [-6.19, 6.31, 12.65], [-4.07, 8.34, 12.58], [-4.0, 8.36, 15.39], [-6.17, 6.32, 15.6], [2.07, 2.08, 6.93], [-0.0, 0.01, 6.63], [0.0, 0.0, 9.67], [2.08, 2.08, 9.76], [1.99, 2.04, 12.63], [-8.36, 12.39, 12.64], [3.91, 3.98, 15.57], [-10.58, 10.16, 15.47], [-2.08, 2.08, 6.93], [-0.0, 4.16, 6.63], [0.0, 4.15, 9.67], [-2.08, 2.08, 9.76], [-2.07, 2.05, 12.63], [-0.04, 4.14, 12.81], [-0.32, 3.75, 16.26], [-2.42, 1.81, 15.62], [0.28, 5.78, 27.93], [1.25, 1.79, 27.91], [-2.74, 2.75, 27.93], [2.74, 4.44, 27.33], [-0.19, 4.43, 27.2], [0.26, 2.78, 27.17], [-1.39, 3.22, 27.2], [-0.72, 2.53, 25.73], [-1.16, 4.19, 25.75], [0.5, 3.76, 25.73], [-3.72, 2.62, 25.23], [-1.14, 1.26, 24.79], [3.46, 3.73, 24.78], [1.77, 4.17, 24.79], [2.47, 3.48, 23.37], [2.04, 5.15, 23.39], [-0.44, 0.56, 23.37], [-0.51, 3.54, 22.93], [2.04, 2.22, 22.46], [1.15, 6.09, 22.43], [0.82, 0.98, 22.45], [0.16, 5.83, 21.04], [1.07, 1.97, 21.03], [-2.75, 2.93, 21.01], [2.67, 4.38, 20.48], [-0.25, 4.6, 20.07], [0.2, 2.93, 20.03], [-1.48, 3.37, 20.02], [-0.71, 2.73, 18.57], [-1.21, 4.42, 18.6], [0.52, 3.99, 18.63], [-3.62, 2.75, 18.42], [-1.04, 1.46, 17.57], [3.43, 4.03, 17.93], [1.86, 4.43, 17.79], [-10.8, 8.55, 27.93], [-5.67, 8.71, 27.91], [-9.66, 9.67, 27.93], [-8.33, 7.21, 27.33], [-7.11, 11.35, 27.2], [-6.66, 9.7, 27.17], [-8.31, 10.14, 27.2], [-7.64, 9.45, 25.73], [-8.08, 11.11, 25.75], [-6.42, 10.68, 25.73], [-10.64, 9.54, 25.23], [-8.06, 8.18, 24.79], [-7.61, 6.49, 24.78], [-9.31, 6.94, 24.79], [-8.6, 6.25, 23.37], [-9.03, 7.92, 23.39], [-7.36, 7.48, 23.37], [-7.43, 10.46, 22.93], [-4.87, 9.11, 22.46], [-9.96, 8.85, 22.45], [-6.09, 7.87, 22.48], [-10.92, 8.58, 21.05], [-5.88, 8.83, 21.07], [-9.7, 9.84, 21.06], [-8.49, 7.11, 20.5], [-7.15, 11.43, 20.14], [-6.79, 9.76, 20.14], [-8.43, 10.26, 20.15], [-7.83, 9.5, 18.72], [-8.15, 11.22, 18.7], [-6.5, 10.66, 18.69], [-10.7, 9.37, 18.42], [-8.26, 8.12, 17.97], [-7.68, 6.6, 17.7], [-9.38, 6.9, 17.67], [-5.26, 7.16, 27.93], [-4.29, 3.17, 27.91], [-4.13, 8.29, 27.93], [-2.79, 5.83, 27.33], [-5.73, 5.81, 27.2], [-5.28, 4.17, 27.17], [-2.78, 8.76, 27.2], [-2.11, 8.07, 25.73], [-6.69, 5.57, 25.75], [-5.03, 5.14, 25.73], [-5.11, 8.15, 25.23], [-2.52, 6.8, 24.79], [-2.08, 5.11, 24.78], [-3.77, 5.56, 24.79], [-3.06, 4.86, 23.37], [-3.5, 6.53, 23.39], [-1.83, 6.09, 23.37], [-6.04, 4.93, 22.93], [-3.46, 3.6, 22.44], [-4.43, 7.44, 22.44], [-0.53, 6.51, 22.46], [-5.43, 7.14, 21.06], [-4.46, 3.33, 21.06], [-4.21, 8.4, 21.02], [-2.84, 5.96, 20.3], [-5.86, 5.86, 20.14], [-5.44, 4.18, 20.1], [-2.95, 8.8, 20.09], [-2.29, 8.1, 18.64], [-6.81, 5.62, 18.68], [-5.15, 5.13, 18.69], [-5.52, 8.03, 18.35], [-2.91, 6.91, 17.64], [-2.26, 5.18, 17.57], [-3.85, 5.54, 17.84]], "relaxed_positions_A": [[-6.23, 10.39, 6.93], [-8.3, 8.31, 6.63], [-8.3, 8.31, 9.67], [-6.23, 10.38, 9.76], [-6.2, 10.42, 12.64], [-8.29, 8.35, 12.62], [-8.37, 8.2, 15.58], [-6.34, 10.33, 15.59], [-2.08, 6.24, 6.93], [-4.15, 4.16, 6.63], [-4.15, 4.15, 9.67], [-2.08, 6.23, 9.76], [-2.02, 6.27, 12.64], [-4.1, 4.22, 12.63], [-3.82, 4.59, 15.48], [-1.69, 6.6, 15.69], [-6.23, 6.24, 6.93], [-4.15, 8.31, 6.63], [-4.15, 8.31, 9.67], [-6.23, 6.23, 9.76], [-6.21, 6.31, 12.64], [-4.1, 8.35, 12.62], [-4.02, 8.5, 15.49], [-6.1, 6.36, 15.57], [2.07, 2.08, 6.93], [-0.0, 0.01, 6.63], [0.0, 0.0, 9.67], [2.08, 2.08, 9.76], [1.99, 2.06, 12.64], [-8.37, 12.42, 12.62], [3.83, 3.97, 15.57], [-10.61, 10.12, 15.46], [-2.08, 2.08, 6.93], [-0.0, 4.16, 6.63], [0.0, 4.15, 9.67], [-2.08, 2.08, 9.76], [-2.07, 2.08, 12.63], [-0.04, 4.17, 12.75], [-0.29, 3.71, 16.32], [-2.43, 1.86, 15.6], [0.28, 5.74, 28.04], [1.25, 1.75, 28.02], [-2.74, 2.71, 28.04], [2.74, 4.4, 27.44], [-0.19, 4.39, 27.31], [0.26, 2.74, 27.28], [-1.39, 3.18, 27.31], [-0.72, 2.49, 25.84], [-1.16, 4.15, 25.86], [0.5, 3.72, 25.84], [-3.72, 2.58, 25.35], [-1.14, 1.22, 24.9], [3.46, 3.69, 24.89], [1.77, 4.13, 24.9], [2.48, 3.44, 23.48], [2.04, 5.11, 23.5], [-0.44, 0.52, 23.48], [-0.51, 3.5, 23.04], [2.04, 2.18, 22.55], [1.15, 6.05, 22.51], [0.81, 0.94, 22.53], [0.16, 5.79, 21.11], [1.06, 1.93, 21.11], [-2.77, 2.91, 21.07], [2.73, 4.5, 20.46], [-0.26, 4.57, 20.13], [0.18, 2.88, 20.1], [-1.5, 3.34, 20.08], [-0.73, 2.68, 18.63], [-1.2, 4.39, 18.65], [0.53, 3.92, 18.71], [-3.61, 2.75, 18.43], [-1.09, 1.42, 17.63], [3.45, 3.98, 17.92], [1.87, 4.36, 17.89], [-10.8, 8.51, 28.04], [-5.67, 8.67, 28.02], [-9.66, 9.63, 28.04], [-8.33, 7.17, 27.44], [-7.11, 11.31, 27.31], [-6.66, 9.66, 27.28], [-8.31, 10.1, 27.31], [-7.64, 9.41, 25.84], [-8.08, 11.07, 25.86], [-6.42, 10.64, 25.84], [-10.64, 9.5, 25.35], [-8.06, 8.14, 24.9], [-7.61, 6.45, 24.89], [-9.3, 6.9, 24.9], [-8.6, 6.21, 23.48], [-9.03, 7.88, 23.5], [-7.36, 7.44, 23.48], [-7.43, 10.42, 23.04], [-4.87, 9.07, 22.54], [-9.96, 8.81, 22.53], [-6.1, 7.83, 22.56], [-10.91, 8.55, 21.1], [-5.89, 8.79, 21.15], [-9.71, 9.82, 21.12], [-8.43, 7.17, 20.54], [-7.15, 11.41, 20.16], [-6.8, 9.72, 20.19], [-8.44, 10.24, 20.19], [-7.83, 9.47, 18.76], [-8.13, 11.18, 18.72], [-6.49, 10.62, 18.72], [-10.69, 9.38, 18.41], [-8.28, 8.1, 17.97], [-7.69, 6.57, 17.74], [-9.37, 6.85, 17.71], [-5.26, 7.12, 28.04], [-4.29, 3.13, 28.02], [-4.13, 8.25, 28.04], [-2.79, 5.79, 27.44], [-5.72, 5.77, 27.31], [-5.28, 4.12, 27.28], [-2.78, 8.72, 27.31], [-2.1, 8.03, 25.84], [-6.69, 5.53, 25.86], [-5.03, 5.1, 25.84], [-5.1, 8.11, 25.35], [-2.52, 6.76, 24.9], [-2.08, 5.07, 24.89], [-3.77, 5.52, 24.9], [-3.06, 4.82, 23.48], [-3.5, 6.49, 23.5], [-1.83, 6.05, 23.48], [-6.04, 4.88, 23.04], [-3.47, 3.57, 22.53], [-4.42, 7.4, 22.53], [-0.54, 6.47, 22.54], [-5.42, 7.11, 21.13], [-4.47, 3.3, 21.14], [-4.21, 8.37, 21.1], [-2.86, 5.88, 20.33], [-5.85, 5.83, 20.18], [-5.44, 4.15, 20.15], [-2.96, 8.78, 20.14], [-2.3, 8.06, 18.69], [-6.82, 5.6, 18.73], [-5.16, 5.09, 18.73], [-5.51, 7.98, 18.44], [-2.93, 6.88, 17.67], [-2.24, 5.2, 17.64], [-3.85, 5.46, 17.85]], "largest_force_eV_per_A": 0.046}, "run_times": ["structure search with the learned potential PET-MAD and D3 (145 atoms): 281 s on 16 vCPUs (Intel Xeon).", "r²SCAN+rVV10 relaxation of a slab in our DFT code, 3 runs (40 to 145 atoms): 33 to 504 s each on 16 vCPUs (Intel Xeon).", "r²SCAN+rVV10 single point of a slab in our DFT code, 3 runs (40 to 145 atoms): 25 to 126 s each on 16 vCPUs (Intel Xeon)."]}